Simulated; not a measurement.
{"formula": "CaHPO4·2H2O", "space_group": "Cc", "property": "relaxed structure and formation energy", "method": {"name": "r²SCAN+rVV10", "program": "dft", "known_error": "On layered crystals in our tests, it missed measured formation enthalpies by 0.08 eV per atom and volumes by 1.9% on average. Its competing phases and elements may have used any of our builds. Put on one zero, their energies agreed within 0.13 meV per atom in nine of ten, but about one magnetic run in fifty ended in another state."}, "notes": ["A learned potential took the relaxation's first steps, and DFT finished it. No distortion of lower symmetry was looked for, except any that an order of spins or orbitals brings, so the crystal may be unstable against one.", "The hull is built from a list of measured and predicted phases of these elements, in the same method. Most of those were relaxed by a learned potential and then loosely by DFT, which in a few left the potential's cell as it was.", "The formation energy leaves out zero-point energy, which matters with so much hydrogen.", "A label such as H1 counts that element's sites, in the structure's order.", "The formation energy is relative to fcc Ca, H₂ molecules, black P (measured enthalpies usually start from red P or else from white P, which lies higher) and O₂ molecules.", "Our list of phases has no other structure of this formula, so none was compared.", "The gap in r²SCAN+rVV10 is typically 20 to 30% too narrow, by our tests."], "structure": {"cell": {"a": 6.279, "b": 15.057, "c": 5.773, "beta": 119.43}, "sites": [["Ca", "4a", 0, 0.171, 0], ["H", "4a", 0.0973, 0.4341, 0.0972], ["H", "4a", 0.2435, 0.0867, 0.5341], ["H", "4a", 0.2494, 0.0079, 0.3588], ["H", "4a", 0.2663, 0.4874, 0.753], ["H", "4a", 0.2919, 0.3296, 0.8895], ["P", "4a", 0.4823, 0.1771, 0.9857], ["O", "4a", 0.0731, 0.2822, 0.3099], ["O", "4a", 0.2199, 0.3683, 0.7276], ["O", "4a", 0.2475, 0.0732, 0.3688], ["O", "4a", 0.2622, 0.4482, 0.2377], ["O", "4a", 0.2879, 0.1059, 0.8517], ["O", "4a", 0.387, 0.2472, 0.1061]], "relaxed_in": "r²SCAN+rVV10", "before_relaxation": {"source": "a measured one, of the deuterated compound, from the Crystallography Open Database", "space_group": "Cc", "cell": {"a": 6.325, "b": 15.127, "c": 5.801, "beta": 118.8}, "sites": [["Ca", "4a", 0, 0.1724, 0], ["H", "4a", 0.1051, 0.433, 0.1042], ["H", "4a", 0.2356, 0.0881, 0.5294], ["H", "4a", 0.2412, 0.0106, 0.3567], ["H", "4a", 0.2668, 0.4896, 0.7543], ["H", "4a", 0.2844, 0.3302, 0.8821], ["P", "4a", 0.4784, 0.1775, 0.9882], ["O", "4a", 0.0714, 0.2819, 0.316], ["O", "4a", 0.2143, 0.3679, 0.7241], ["O", "4a", 0.2354, 0.0744, 0.3686], ["O", "4a", 0.2638, 0.4461, 0.2377], ["O", "4a", 0.2913, 0.1067, 0.8549], ["O", "4a", 0.3847, 0.2469, 0.1058]]}}, "values": {"formation_energy_eV_per_atom": -1.915, "energy_above_hull_meV_per_atom": 0, "cohesive_energy_eV_per_atom": 4.57, "band_gap_eV": 6.14, "gap_is_direct": false, "least_direct_gap_eV": 6.17, "density_g_per_cm3": 2.4, "volume_Å3_per_atom": 9.14, "magnetic_order": "none", "dimensions_of_bonding": 2, "is_polar": true, "nearest_neighbours_Å": {"H–O": 0.97, "P–O": 1.52, "Ca–O": 2.33}, "neighbours": {"Ca": "8 O at 2.33 to 2.73 Å", "H1 and H4": "1 O at 0.97 Å, facing 1 O at 1.81 to 1.93 Å (O–H···O 165 to 170°)", "H2, H3 and H5": "1 O at 0.98 to 1.00 Å, facing 1 O at 1.65 to 1.74 Å (O–H···O 167 to 173°)", "P": "4 O (2 at 1.52, 1 at 1.54 and 1 at 1.61 Å)", "O1 and O6": "1 P at 1.52 to 1.54 Å and 2 Ca at 2.33 to 2.48 Å", "O2": "1 H at 1.00 Å, 1 P at 1.61 Å and 1 Ca at 2.73 Å", "O3 and O4": "2 H at 0.97 to 0.99 Å (105 to 106° apart) and 1 Ca at 2.35 to 2.42 Å", "O5": "1 P at 1.52 Å and 1 Ca at 2.55 Å"}, "shortest_distances_of_other_pairs_Å": {"Ca–Ca": 3.87}, "lowest_mixture_of_other_formulas": [{"formula": "CaHPO4", "space_group": "P1", "share_of_atoms": 0.538, "formation_energy_eV_per_atom": -2.638, "structure_is_from": "the Materials Project"}, {"formula": "H2O", "space_group": "R-3", "share_of_atoms": 0.462, "formation_energy_eV_per_atom": -1.067, "structure_is_from": "the Materials Project"}], "energy_above_that_mixture_meV_per_atom": -2}, "measured": ["Measured at 100 K: a = 6.325 Å, b = 15.127 Å, c = 5.801 Å and β = 118.80° (Schofield et al., Physics and Chemistry of Minerals, 2004; COD 9007297). That crystal had deuterium in place of hydrogen. The relaxed volume is 2.3% smaller. In the measured cell, the relaxed fractional coordinates put every atom within 0.07 Å of its measured place.", "The measured isotropic chemical shift of its P atoms is 1.7 ppm, relative to 85% H₃PO₄, by magic-angle-spinning NMR, on a powder (Yao et al., Frontiers in Cardiovascular Medicine, 2025).", "Measured: density 2.31 g/cm³ (brushite).", "Measured: density 2.306 g/cm³ (289 K, specific gravity 60/60 F).", "Measured: density 2.31 g/cm³ (288 to 298 K).", "Measured: formation enthalpy -2408.7 kJ/mol for CaHPO4(H2O)2 (298 K).", "Measured: formation enthalpy -2403.6 kJ/mol for CaHPO4(H2O)2 (single crystal, 298 K).", "Measured: formation enthalpy -576 kcal/mol for CaHPO4(H2O)2 (298 K).", "Measured: volume 9.36 Å³/atom (125 K, diffraction).", "Measured: volume 9.35 Å³/atom (100 K, diffraction).", "Measured: volume 9.34 Å³/atom (50 K, diffraction)."], "notes_on_the_results": {"notes": ["Through its 8 O, Ca shares edges with 2 Ca and 2 P, and corners with 2 P. Through its 4 O, P shares edges with 2 Ca, and corners with 2 Ca.", "The strongest bonds, judged by their lengths, form layers, and the shortest contact between those is H–O at 1.73 Å. Between atoms other than H it is O–O at 2.71 Å.", "The relaxed crystal is itself among the listed phases, one from the Materials Project, and the Materials Project or the COD lists a sample in its space group.", "No moments survive from a start with parallel spins.", "The band gap is indirect, from a point near k = (0.19, 0.83, −0.1) to Γ. The least direct gap lies at Γ. Here k is in the reciprocal axes of the conventional cell."]}, "run_times": {"relaxation_and_ground_state": ["The learned potential PET-MAD, first guess at the structure, which DFT may not use (26 atoms): 14 s on 4 vCPUs (AMD EPYC).", "r²SCAN+rVV10 single point (26 atoms, 40 k-points, spin-polarised): 10 s on 16 vCPUs (AMD EPYC).", "r²SCAN+rVV10 relaxation, 2 runs (26 atoms): 11 s (162 k-points, 2 steps) and 17 s (40 k-points, 9 steps) on 16 vCPUs (AMD EPYC).", "r²SCAN+rVV10 single point with band energies, 2 runs (26 atoms, 40 k-points): 10 s (bands at 38 k-points) and 17 s (bands at 112 k-points) on 16 vCPUs (AMD EPYC).", "Together these used 18 vCPU-minutes."]}}